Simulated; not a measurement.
{"formula": "Ba2ScHfS6", "space_group": "Fm-3m", "property": "optical response and colour of a metal", "method": {"name": "r²SCAN+rVV10", "program": "dft", "known_error": "In our tests on 21 metals, its reflectance near 633 nm missed the measured one by 4 percentage points in the median, but by 19 to 28 in copper, TiN and AuAl₂, and in an earlier test by 38 in VN."}, "notes": ["The spectrum is that of independent particles, without local fields or spin–orbit coupling. The free electrons' damping isn't calculated, but taken as 0.1 eV. The transitions between bands are smeared by 0.1 eV, and their lifetimes, which would smooth peaks and dips, are left out.", "A reflectance is a flat surface's at normal incidence, and the colour is that of its mirror reflection in daylight. They and ε are means over polarisations. The film is free-standing and has that mean ε, and the sunlight is AM1.5G. The sphere is far smaller than the wavelength, and a value for a range is a mean over photon energy.", "The lowest plasmon is taken as the first energy at which ε₁ rises through zero with an ε₂ under 2, or under 5 if that zero is sharp. The strongest peak of energy loss can lie far higher."], "caution": "The crystal's structure or ground state is in some doubt; see the notes after the results.", "structure": {"cell": {"a": 9.958}, "sites": [["Ba", "8c", 0.25, 0.25, 0.25], ["Sc", "4a", 0, 0, 0], ["Hf", "4b", 0.5, 0.5, 0.5], ["S", "24e", 0.2507, 0, 0]], "relaxed_in": "r²SCAN+rVV10", "starting_structure": "a calculated one from the Alexandria database"}, "values": {"unscreened_plasma_energy_of_free_electrons_eV": 2.26, "lowest_plasmon_eV": 0.95, "interband_onset_eV": null, "width_of_clear_window_above_plasmon_eV": 1.03, "reflectance_percent": {"450 nm": 27, "550 nm": 25, "633 nm": 22, "650 nm": 22}, "permittivity_at_633_nm": {"ε1": 7.8, "ε2": 0.98}, "interband_ε2": {"0.5 eV": 3.4, "0.75 eV": 0.75, "1 eV": 0.24, "1.25 eV": 0.08, "1.5 eV": 0.02, "2 eV": 1.1, "3 eV": 4.9, "5 eV": 4.7}, "colour_CIELAB": {"L*": 57, "a*": -2, "b*": -3, "C*": 4}, "sunlight_absorbed_by_an_opaque_piece_percent": 75, "daylight_through_a_10_nm_film_percent": 71, "absorption_of_a_small_sphere_in_water_um2_per_um3": {"400 to 700 nm": 5.2, "700 to 1350 nm": 1.5}, "mean_interband_ε2_from_800_to_2500_nm": 0.56}, "ground_state": {"method": "r²SCAN+rVV10", "program": "dft", "energy_above_hull_meV_per_atom": 87, "magnetic_order": "none", "kind_of_order_is_decided_in_this_method": false}, "notes_on_the_results": {"notes": ["With the transitions between bands, the lowest plasmon lies at 0.95 eV, where the mean ε₁ rises through zero and ε₂, with the free electrons' part, is 0.88.", "Up to 8 eV, the mean ε₂ of the transitions between bands has local peaks of 8.8 at 3.9 eV and 6.7 at 6.9 eV. It is already over 1 at 0.3 eV, the lowest energy that is looked at, so no onset is given. But it falls under 1 higher up. Counting only energies below 5 eV, it stays there longest from 0.70 eV, and that stretch ends at 1.98 eV. It stays under 1 from the plasmon up to 1.98 eV, which is a clear window of 1.03 eV.", "Between 0.5 and 5 eV, a small sphere of it in water absorbs with its most prominent peak at 0.80 eV, where its cross-section for each volume is 52 μm² per μm³ and ε is −3.2 + 1.6i. The sphere's plasmon needs ε₁ near −3.5 and a small ε₂.", "The remaining notes are on the crystal's structure and ground state.", "The magnetic order is undecided, since the lowest states are too close to rank with confidence."]}, "run_times": {"this_property": ["r²SCAN+rVV10 single point with independent-particle optics (10 atoms, 6×6×6 k-mesh, 136 bands, k·p interpolation between the k-points): 21 s on 4 vCPUs (AMD EPYC)."]}}